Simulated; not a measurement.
{"formula": "Ni5Te2O12", "space_group": "C2", "property": "magnetic ground state among collinear orders", "method": {"name": "r²SCAN+U (U = 2.4 eV on Ni)", "program": "dft", "known_error": "On oxides and halides with a U in our tests, it told rightly whether a magnet has a net moment or is an antiferromagnet in 158 of 184, missed measured ordered moments by 0.3 μB on average, and gave an order to 10 of 11 that really have none. Its competing phases and elements may have used one too. Put on one zero, their energies agreed within 0.13 meV per atom in nine of ten, but about one magnetic run in fifty ended in another state."}, "notes": ["The moments are spins alone, and a site's is that within a sphere whose radius is about 0.4 of its atom's shortest bond.", "A label such as Ni1 counts that element's sites, in the structure's order.", "The values with spin–orbit coupling rest on a further run, with no atom moved and the spins started along c. All the others leave it out.", "In our tests on oxides of divalent Mn or Ni, the gap in r²SCAN with a U was mostly too narrow, by up to 1.8 eV."], "caution": "Some of these results are doubtful; see the notes after them.", "structure": {"cell": {"a": 5.032, "b": 8.91, "c": 9.823, "beta": 103.4}, "sites": [["Ni", "2a", 0, 0, 0], ["Ni", "2a", 0, 0.3408, 0], ["Ni", "2b", 0, 0.8658, 0.5], ["Ni", "4c", 0.2362, 0.669, 0.7435], ["Te", "2a", 0, 0.6707, 0], ["Te", "2b", 0, 0.1948, 0.5], ["O", "4c", 0.0889, 0.0331, 0.3903], ["O", "4c", 0.1115, 0.5202, 0.8839], ["O", "4c", 0.1139, 0.8219, 0.8863], ["O", "4c", 0.1232, 0.1702, 0.8893], ["O", "4c", 0.1248, 0.7236, 0.3916], ["O", "4c", 0.1476, 0.3345, 0.383]], "relaxed_in": "r²SCAN+U (U = 2.4 eV on Ni)", "starting_structure": "a calculated one from the Alexandria database"}, "values": {"magnetic_order": "antiferromagnetic", "kind_of_order_is_decided_in_this_method": true, "net_moment_μB_per_formula_unit": 0.0, "site_moments_μB": {"Ni1": [1.66, -1.66], "Ni2": [1.66, -1.66], "Ni3": [0.15, -0.15], "Ni4": [1.69, -1.69], "O2": [0.04, -0.04], "O3": [0.05, -0.05], "O4": [0.12, -0.12], "O6": [0.05, -0.05]}, "with_spin_orbit": {"sizes_of_spin_moments_μB": {"Ni": {"from": 0.14, "to": 1.69}}}, "without_it_on_the_same_k_points": {"sizes_of_spin_moments_μB": {"Ni": {"from": 0.15, "to": 1.69}}}, "list_of_orders": [{"order": "spins opposed in all of the Ni1–Ni2 pairs at 2.90 Å, none of the Ni1–Ni4 pairs at 2.97 Å, all of the Ni3–Ni4 pairs at 2.98 Å, all of the Ni2–Ni4 pairs at 4.22 Å, all of the Ni1–Ni4 pairs at 4.24 Å and none of the Ni4–Ni4 pairs at 4.81 Å", "energy_meV_per_magnetic_atom": -18.3}, {"order": "spins opposed in all of the Ni1–Ni2 pairs at 2.90 Å, none of the Ni1–Ni4 pairs at 2.97 Å, all of the Ni2–Ni4 pairs at 4.22 Å, all of the Ni1–Ni4 pairs at 4.24 Å and all of the Ni4–Ni4 pairs at 4.81 Å", "energy_meV_per_magnetic_atom": -16.7}, {"order": "spins opposed in none of the Ni1–Ni2 pairs at 2.90 Å, all of the Ni1–Ni4 pairs at 2.97 Å, none of the Ni3–Ni4 pairs at 2.98 Å, all of the Ni2–Ni4 pairs at 4.22 Å, all of the Ni1–Ni4 pairs at 4.24 Å and none of the Ni4–Ni4 pairs at 4.81 Å", "energy_meV_per_magnetic_atom": -16.5}, {"order": "parallel spins", "energy_meV_per_magnetic_atom": 0}]}, "ground_state": {"method": "r²SCAN+U", "program": "dft", "energy_above_hull_meV_per_atom": 112}, "notes_on_the_results": {"notes": ["By their coarse meshes of k-points, the list's energies can be several meV off.", "Spins are opposed in all of the Ni1–Ni2 pairs at 2.89 Å and in none of the Ni1–Ni4 pairs at 2.97 Å. The spins form alternating (1 0 −1) layers, 2.4 Å apart. The pairs that O bridges at over 140° are Ni–O–Ni at 4.21 Å (170°) and 4.22 Å (170°), all opposed.", "This is the lowest state found from 29 collinear starts. The list's distances and energies, per magnetic atom, are from rougher runs with fewer k-points, on the structure relaxed from parallel spins. The order that ends lowest has all of Ni1–Ni2 at 2.90 Å, none of Ni1–Ni4 at 2.97 Å, all of Ni2–Ni4 at 4.22 Å, all of Ni1–Ni4 at 4.24 Å and none of Ni4–Ni4 at 4.81 Å opposed. With the two compared states relaxed and with the full k-points, this state lies 19.5 meV per magnetic atom below parallel spins. The list leaves out further states, from −13.7 up. The atoms that count as magnetic here are 4/5 of the Ni."]}}